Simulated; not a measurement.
{"formula": "CuCo2(AsO4)2", "space_group": "P-1", "property": "orbital make-up of the electronic states", "method": {"name": "r²SCAN+U (U = 3 eV on Cu and 2.3 eV on Co), with Löwdin's projections of the states", "program": "our DFT code", "known_error": "In our tests on eleven compounds of Cr to Ni, VASP's U, which acts on other orbitals than our DFT code's, gave the d states 1 to 9 points more of the valence edge, in one made the lowest empty state another band's, and moved the d states' centre up by up to 0.4 eV and the anion's p down by up to 0.6 in the five where those were compared, while another choice of orbitals often changes a share by 10 to 60% of itself."}, "notes": ["Our DFT code projects the states on free atoms' orbitals, made orthogonal by Löwdin's method, and our own script averages over energy, so counts and shares are approximate.", "A shell's centre is the mean energy of the middle 80% of its filled states, over all its element's atoms, and its marks are the means around their 10% and 90% points. Its count includes its share of the bonds, so a formally empty shell has one too.", "What a shell has below the lowest energy that is counted, as in the 2s bands of N, O and F, is left out, so its count can be short.", "Energies are from the valence-band top, and states are counted down to −12 eV, or −17 for As 4s. A shell may have gaps between its marks, so its centre is a mean and needn't be a level. Weight in a distant band can pull a mark far out, and the centre too.", "The U lowers the filled states of the shell that it acts on and raises the empty ones, so these figures depend on its size.", "The shares of the highest filled and the lowest empty state are means over any states that are degenerate with them. Those within 0.3 eV can differ, since a flatter band nearby can outweigh that state.", "The rest of the states lies in shells that aren't named, such as most elements' outer s, or in no orbital, as between the atoms. Most metals' empty p shells aren't projected on, so their neighbours' counts and shares take in part of that weight.", "The remaining notes are on the crystal's structure and ground state.", "In our tests on ten oxides and oxychlorides of divalent Cu, the gap in r²SCAN with a U missed measured ones by 0.4 eV on average, and was from 1.0 too narrow to 0.4 too wide.", "r²SCAN+U can choose the wrong magnetic order, or give one to a crystal that really has none.", "Where Cu is beyond divalent, the gap and the moments can be false: r²SCAN with a U gave both to LaCuO₃, whose films are paramagnetic metals (Wang et al., arXiv:2504.07369, 2025)."], "caution": "The crystal's structure or ground state is in some doubt; see the notes after the results.", "structure": {"cell": {"a": 5.043, "b": 5.323, "c": 6.671, "alpha": 70.57, "beta": 86.41, "gamma": 68.32}, "sites": [["Cu", "1a", 0, 0, 0], ["Co", "2i", 0.2775, 0.2357, 0.3227], ["As", "2i", 0.3653, 0.3583, 0.7839], ["O", "2i", 0.1401, 0.6919, 0.6605], ["O", "2i", 0.2341, 0.2061, 0.0146], ["O", "2i", 0.3111, 0.6317, 0.1635], ["O", "2i", 0.4042, 0.1527, 0.6281]], "relaxed_in": "r²SCAN+U (U = 3 eV on Cu and 2.3 eV on Co)", "starting_structure": "a calculated one from the Open Quantum Materials Database"}, "values": {"filled_shells": {"Cu 3d": {"electrons_per_atom": 9.2, "centre_eV": -3.78, "lower_mark_eV": -6.0, "upper_mark_eV": -2.1}, "Co 3d": {"electrons_per_atom": 7.2, "centre_eV": -2.42, "lower_mark_eV": -5.2, "upper_mark_eV": -0.3}, "As 4s": {"electrons_per_atom": 0.5, "centre_eV": -9.36, "lower_mark_eV": -9.6, "upper_mark_eV": -6.8}, "As 4p": {"electrons_per_atom": 1.2, "centre_eV": -5.56, "lower_mark_eV": -6.8, "upper_mark_eV": -2.7}, "O 2p": {"electrons_per_atom": 5.1, "centre_eV": -3.38, "lower_mark_eV": -6.8, "upper_mark_eV": -1.0}}, "shares_within_0.3_eV_of_the_valence_band_top_percent": {"Co 3d": 67, "O 2p": 30, "Cu 3d": 1, "As 4p": 1, "the rest": 1}, "shares_within_0.3_eV_of_the_conduction_band_bottom_percent": {"Cu 3d": 65, "O 2p": 26, "As 4p": 1, "Co 3d": 1, "As 4s": 1, "the rest": 6}, "shares_of_the_highest_filled_state_percent": {"Co 3d": 60, "O 2p": 35, "Cu 3d": 3, "the rest": 1}, "shares_of_the_lowest_empty_state_percent": {"Cu 3d": 66, "O 2p": 25, "As 4p": 2, "As 4s": 1, "Co 3d": 1, "the rest": 6}}, "ground_state": {"method": "r²SCAN+U", "program": "our DFT code", "energy_above_hull_meV_per_atom": 0, "magnetic_order": "antiferromagnetic"}, "notes_on_the_results": {"notes": ["The remaining notes are on the crystal's structure and ground state.", "The electrons with a U may settle in several states, and this is the lowest that a search found in this cell."]}, "run_times": {"this_property": ["Our DFT code, r²SCAN+U single point with density of states (26 atoms, 90 k-points, 660-point k-mesh for the density of states, spin-polarised): 2.7 min on 16 vCPUs (AMD EPYC)."]}}